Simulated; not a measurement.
{"formula": "Ca3YIn12", "space_group": "P4/mmm", "property": "Bader charges", "method": {"name": "r²SCAN, with Bader's analysis of the density", "program": "our DFT code", "known_error": "In our tests on over 100 crystals, our DFT code's and VASP's mean charges of an element differed by 0.01 e in the median, and by about 0.3 e at most, in perchlorates, where our DFT code's match a calculation with all the electrons."}, "notes": ["Sites are numbered by element in the order of the structure's list, and are given only where an element's atoms differ by 0.05 e or more.", "A Bader charge is not an oxidation state: in a salt it's usually smaller, and in an alloy it also counts how the atoms share the space.", "Our own script averages the atoms' charges, and gives any maximum of the density on a bond between two like atoms of a non-metal or metalloid to those atoms.", "Electrons between the atoms, as in an electride, count as an atom's unless the density has a maximum there."], "structure": {"cell": {"a": 4.663, "c": 18.642}, "sites": [["Ca", "1a", 0, 0, 0], ["Ca", "2g", 0, 0, 0.2521], ["Y", "1b", 0, 0, 0.5], ["In", "1c", 0.5, 0.5, 0], ["In", "1d", 0.5, 0.5, 0.5], ["In", "2h", 0.5, 0.5, 0.2513], ["In", "4i", 0, 0.5, 0.1257], ["In", "4i", 0, 0.5, 0.3762]], "relaxed_in": "r²SCAN", "starting_structure": "a calculated one from the Alexandria database"}, "values": {"mean_charges_e": {"Ca": 1.29, "Y": 1.47, "In": -0.44}, "charges_of_unlike_sites_e": {"In1": -0.44, "In2": -0.48, "In3": -0.42, "In4": -0.42, "In5": -0.47}, "mean_basin_volumes_Å3": {"Ca": 14.4, "Y": 17.6, "In": 28.7}}, "ground_state": {"method": "r²SCAN", "program": "our DFT code", "energy_above_hull_meV_per_atom": 25, "magnetic_order": "none"}, "run_times": {"this_property": ["Our DFT code, r²SCAN single point with Bader charges (16 atoms, 588 k-points): 21 s on 16 vCPUs (AMD EPYC)."]}}